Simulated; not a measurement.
{"formula": "NbCuGeSi", "space_group": "P4/nmm", "property": "relaxed structure and formation energy", "method": {"name": "r²SCAN", "program": "dft", "known_error": "On alloys and other crystals with few anions or none in our tests, it missed measured formation enthalpies by 0.05 eV per atom and volumes by 1.5% on average. Its competing phases and elements may have used any of our builds. Put on one zero, their energies agreed within 0.13 meV per atom in nine of ten, but about one magnetic run in fifty ended in another state."}, "notes": ["A learned potential took the relaxation's first steps, and DFT finished it. No distortion of lower symmetry was looked for, except any that an order of spins or orbitals brings, so the crystal may be unstable against one.", "The hull is built from a list of measured and predicted phases of these elements, in the same method. Most of those were relaxed by a learned potential and then loosely by DFT, which in a few left the potential's cell as it was.", "In our tests the cohesive energies of 22 transition metals missed by 0.4 eV per atom on average, and a compound carries its elements' errors in proportion.", "The states at the Fermi level are averaged over about 0.1 eV.", "The formation energy is relative to bcc Nb, fcc Cu, diamond Ge and diamond Si.", "Our list of phases has no other structure of this formula, so none was compared."], "values": {"formation_energy_eV_per_atom": -0.353, "energy_above_hull_meV_per_atom": 42, "cohesive_energy_eV_per_atom": 5.07, "band_gap_eV": 0.0, "states_at_fermi_level_per_eV_per_atom": 0.22, "unenhanced_sommerfeld_coefficient_mJ_per_K2_per_mol_of_atoms": 0.53, "density_g_per_cm3": 7.33, "volume_Å3_per_atom": 14.56, "magnetic_order": "none", "dimensions_of_bonding": 3, "is_polar": false, "nearest_neighbours_Å": {"Cu–Si": 2.39, "Ge–Ge": 2.57, "Nb–Si": 2.69}, "neighbours": {"Nb": "4 Si at 2.69 Å, 4 Ge at 2.74 Å and 4 Cu at 2.97 Å [distorted cuboctahedron]", "Cu": "4 Si at 2.39 Å, 4 Cu at 2.57 Å and 4 Nb at 2.97 Å [cuboctahedron]", "Ge": "4 Ge at 2.57 Å and 4 Nb at 2.74 Å", "Si": "4 Cu at 2.39 Å and 4 Nb at 2.69 Å"}, "shortest_distances_of_other_pairs_Å": {"Ge–Si": 3.38, "Nb–Nb": 3.63, "Si–Si": 3.63}, "lowest_mixture_of_other_formulas": [{"formula": "NbCuSi", "space_group": "P4/nmm", "share_of_atoms": 0.75, "formation_energy_eV_per_atom": -0.526, "structure_is_from": "OQMD"}, {"formula": "Ge", "share_of_atoms": 0.25}], "energy_above_that_mixture_meV_per_atom": 42}, "structure": {"origin_choice": 2, "cell": {"a": 3.634, "c": 8.819}, "sites": [["Nb", "2c", 0.25, 0.25, 0.267], ["Cu", "2a", 0.75, 0.25, 0], ["Ge", "2b", 0.75, 0.25, 0.5], ["Si", "2c", 0.25, 0.25, 0.8232]], "relaxed_in": "r²SCAN", "before_relaxation": {"source": "a calculated one from the Open Quantum Materials Database", "space_group": "P4/nmm", "origin_choice": 2, "cell": {"a": 3.658, "c": 8.876}, "sites": [["Nb", "2c", 0.25, 0.25, 0.2674], ["Cu", "2a", 0.75, 0.25, 0], ["Ge", "2b", 0.75, 0.25, 0.5], ["Si", "2c", 0.25, 0.25, 0.8208]]}}, "notes_on_the_results": {"notes": ["No lower state came from starting with parallel spins.", "It has no gap, as the valence and conduction bands overlap, by at least 0.43 eV."]}, "run_times": {"relaxation_and_ground_state": ["The learned potential PET-MAD, first guess at the structure, which DFT may not use (8 atoms): 13 s on 4 vCPUs (AMD EPYC).", "r²SCAN single point, 5 runs (8 atoms): from 7 s (100 k-points, spin-polarised) to 12 s (768 k-points) on 4 vCPUs, summing to 47 s.", "r²SCAN relaxation (8 atoms, 300 k-points, 6 steps): 14 s on 4 vCPUs (Intel Xeon).", "r²SCAN single point with band energies, 3 runs (8 atoms, 384 k-points): from 9 s (bands at 23 k-points) to 11 s (bands at 186 k-points) on 4 vCPUs (Intel Xeon), summing to 29 s.", "r²SCAN single point with band energies (8 atoms, 384 k-points, bands at 547 k-points): 22 s on 16 vCPUs (Intel Xeon).", "Together these used 13 vCPU-minutes."]}}